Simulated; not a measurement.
{"film": "amorphous In–Si–Zn oxide (In:Si:Zn = 3:1:2)", "defect": "one added H", "series": "Added H atoms in amorphous In–Si–Zn oxide (In:Si:Zn = 3:1:2), from site to site", "method": "Plane-wave PAW DFT in our DFT code, at the one k-point (¼, ¼, ¼) and at the film's own fixed lattice. r²SCAN found the structures, with the middle of a smooth cutoff at 330 eV in the searches and then at 540 eV. HSE06, DD-PBE0 and HISS are single points at those structures, at 510 eV. DD-PBE0 has 1/ε∞ = 0.282 of exact exchange, by the film's calculated ε∞, and HISS is a double range-separated hybrid. An even number of electrons was relaxed without spin, and then tested for a lower magnetic state in r²SCAN, but in the hybrids only at saddles with a narrow gap. \"HSE06, relaxed\" is no single point, but has each structure converged again in HSE06. At each charge DFT relaxed starting structures about the site, and for a full shell that stayed there a learned potential proposed more. The lowest form at the site was taken, which needn't be the lowest in the cell. Where hops were searched, it then settled, step by step, into any lower minimum that it reaches with its electrons kept, either over less than 0.2 eV or, if that minimum is no hop away, by a way no higher than its lowest hop. Values are for the settled form unless they say otherwise. H was searched throughout one sphere, of radius 3.5 Å about an O, so its forms lie at different places. At +1 it's a hydroxyl. At −1 it was searched as H⁻ on metal, and separately as a hydroxyl beside two electrons that metals trap within 4.2 Å of the H, and a level takes the lower of those in each method unless it says otherwise. That second search mostly began by drawing two metals together as the O between them made way, or by making room for a lone pair on any Sn, Sb or Ge. It had no learned potential, hops or settling, so how fast its form arises is unknown, and charge 0 wasn't started from it. A hop moves an O or H by over 1.5 Å to another site, or changes what an H is bonded to. It keeps any trapped electrons at every minimum and saddle on its way, and in r²SCAN has a barrier back of at least 0.15 eV. Its barrier is r²SCAN's highest saddle over the start, with no zero-point energy or correction for images. Where it has several, those within 0.1 eV of that one were tested too, and some lower ones, as where its prefactor is large. Its rate adds the waiting time over any of them that lengthens the wait by a quarter or more in some method. An untested one may still be the slowest. A rate is along that one way, and counts no time in any minimum but the start. A hop's end may fall further. A single hop may be undone, so these aren't the activation energies of diffusion. Climbing-image nudged elastic bands (NEBs) ran towards the likeliest neighbouring minima. A saddle was sought at each hump, and any that converged was relaxed down both sides, until saddles, or NEBs with no hump, joined the two ends, or a few rounds had run. The lowest hops found are given, with each sort of end in turn. Rates are from harmonic transition-state theory with quantum modes and no thermal expansion, times Skodje and Truhlar's tunnelling factor for a parabolic barrier. A prefactor is one saddle's rate divided by exp(−barrier/kT), so it includes the zero-point energy, which the barrier leaves out. Every method's rate has r²SCAN's prefactor, in which any other mode within 15 cm⁻¹ of zero counts as 15. The modes are the whole cell's, at the lower cutoff. Structures and charges are r²SCAN's. A metal counts as bonded to O and to H within 2.65 and 2.45 Å for In, 2.15 and 1.95 Å for Si and 2.5 and 2.25 Å for Zn. A bond to O is broken or made if it passes that by 0.15 Å on both sides. Coordinates are in Å from the O, the vacant site, the H or the middle of two H.", "film's_making": "The film is modelled by 6 cubic and periodic cells of 145 atoms, with no surface and no hydrogen of their own. They're fully oxidised (In at +3, Si at +4, Zn at +2), so no cation dopes them, and they have no carriers. A learned potential cooled each from a melt, at 30 K/ps from 1,900 to 700 K, at no pressure. Its cations began mixed at random, and cells so small can't show whether they would separate. r²SCAN relaxed the cells to zero pressure, though a cube keeps a shear stress, mostly of 1 to 2 GPa, and aged them: it put a vacancy (neutral, and +2) or a proton at each O, or a hydride beside each metal atom, relaxed, undid that and relaxed again, and kept forms that were over 0.04 eV lower with no O–O or metal–metal bond. A wider search can still find lower ones. A sputtered or ALD film isn't made so, and its structure may differ.", "known_errors": "A random sample of defects was repeated, across some tens of amorphous oxides of In or Sn with various other cations. At the same structures, 55 r²SCAN barriers differed in VASP by 0.04 eV (root mean square; 5% of their mean). Against the RPA at the same structures, 227 barriers differed by 14% of their mean in r²SCAN, 8% in HSE06, 7% in DD-PBE0 and 18% in HISS (root mean squares). On average r²SCAN's were 7% lower, and HISS's 7% higher. The following tests are of the same methods in amorphous In–Ga–Zn oxides, and not in this film. At 34 sites r²SCAN's search was repeated with twice the effort and another seed. Of their 50 lowest barriers, 37 stayed within 0.05 eV. The rest moved by a median of 24%, and three several-fold, mostly as the defect began in another form. At the full cutoff and with opposite finite differences, 12 hops' r²SCAN prefactors moved by 0.08 of a decade (root mean square; 20%), but the harmonic approximation itself wasn't tested. Converged again in cells eight times as large, in r²SCAN at the lower cutoff, 61 barriers moved by 0.10 eV (root mean square; 12% of their mean), and most where the defect rearranges the film widely. Nine more had saddles whose filled level lay over r²SCAN's conduction edge or within 0.3 eV of it, and at least four of those ionised. Even with their electrons kept at the defect, the nine fell by 25% on average (17% in HSE06 at those structures), and two by over 75%. ", "lab_check": "Nothing that this method gives for defects in this film has been checked against measurements. Against six measured amorphous oxides with Sn or Mg, HSE06's gaps were on average 31% too narrow, and HISS's and DD-PBE0's 12 and 15% off (root mean squares). What follows is of the same method in oxides of In, Ga and Zn alone. We found no measurement of single hops in a film, or of H⁻'s, so only H⁺'s long-range diffusion was tested. For H⁺ in crystalline In₂O₃, HSE06's diffusivity at 450 °C was 6 times the measured one, within our bar of 30 times, but its activation energy was 44% (0.21 eV) too high, which misses our bar of 25%. In amorphous InGaZnO₄, HSE06's diffusivity (a geometric mean of eight cells) was off from four measured ones by a factor of 12 (from the logarithms' root mean square), within the bar of 30, being about 12 times too low at 100 °C and 19 times too high at 400. Its activation energy was 54% (0.44 eV) over the slope through those four, which misses the bar of 25%, and the other methods' were 46 to 68% over. The search was widened after the first comparison, in which HSE06 had a factor of 14 and 61%. The four are from one study, by way of a later paper's figure, of films rich in H whose ratio we took to be 1:1:1, and don't lie on one line: deuterium's slope up to 200 °C is 0.89 eV, and H's from 300 °C is 1.29. In crystalline ZnO, where we set no bar as measured slopes disagree, HSE06's diffusivity at 300 °C was about 85 times two measured ones, which traps may lower. Models of films' anneals and transistors' drift that were built on like calculations have missed their tests against measurements.", "cell": {"atoms": "In30 Si10 Zn20 O85", "side_Å": 12.24, "film's_density_g/cm³": 5.81}, "site": "cell 3, site 62, an O that was chosen at random, apart from its cell's others", "charges": [{"charge": "+1", "start": {"hydrogen_is": "a hydroxyl", "hydrogen": [{"nearest_O_Å": 0.968, "next_O_Å": 2.58, "between_those_O_Å": 2.75, "nearest_O's_metals": "In at 2.12 Å (5 O), In at 2.22 Å (6 O), In at 2.54 Å (6 O)", "Bader_charge_e": 0.58}]}, "search": "12 relaxations at neighbouring places, 31 NEBs and 36 saddles", "hops": [{"hop": "the proton moves to another O", "saddles_on_the_way": 3, "at_the_highest": "H turns on its O", "H_moves_Å": [3.33], "film's_change": {"furthest_move": "In by 2.11 Å", "move_over_0.5_Å": "2 In, 3 Zn and 6 O", "bonds_broken": "5 In–O and 3 Zn–O", "bonds_made": "6 In–O and 2 Zn–O"}, "saddle": {"its_unstable_mode_moves_most": "H", "hydrogen": [{"nearest_O_Å": 0.968, "next_O_Å": 2.13, "between_those_O_Å": 2.89, "nearest_O's_metals": "In at 2.09 Å (5 O), In at 2.11 Å (5 O)", "Bader_charge_e": 0.58}], "atoms_within_3.5_Å_of_the_moving_H_xyz": "H 0.00 0.00 0.00; O 0.34 -0.42 0.80; O 0.78 0.35 -1.95; In -0.23 -2.43 0.74; In 0.22 1.01 2.36; In 1.90 1.68 -0.54; O -2.08 1.37 0.72; In -1.24 -0.37 -2.25; O -0.98 -2.13 -1.24; O 0.14 2.81 -0.42; O 1.98 1.78 1.51", "imaginary_wavenumber_cm⁻¹": 204}, "end": {"hydrogen_is": "a hydroxyl", "hydrogen": [{"nearest_O_Å": 1.001, "next_O_Å": 1.69, "between_those_O_Å": 2.66, "nearest_O's_metals": "In at 2.15 Å (5 O), In at 2.38 Å (6 O), In at 2.41 Å (6 O)", "Bader_charge_e": 0.62}]}, "end_over_the_start_eV": {"r²SCAN": 0.02, "HSE06": 0.03, "DD-PBE0": 0.05, "HISS": 0.08, "HSE06, relaxed": 0.04}, "barrier_eV": {"r²SCAN": 0.59, "HSE06": 0.59, "DD-PBE0": 0.57, "HISS": 0.48, "HSE06, relaxed": 0.58}, "barrier's_range_across_methods": {"eV": 0.11, "percent_of_their_mean": 19}, "zero-point_change_eV": 0.01, "other_saddles_that_slow_it": [{"over_r²SCAN's_highest_eV": {"r²SCAN": -0.05, "HSE06": -0.03, "DD-PBE0": -0.01, "HISS": 0.05}, "imaginary_wavenumber_cm⁻¹": 69, "zero-point_change_eV": 0.01, "prefactor_THz": {"100 °C": 2.1, "250 °C": 2.3, "400 °C": 2.4}}], "rates": {"100 °C": {"prefactor_THz": 32.0, "log10_of_the_rate_per_second": {"r²SCAN": 4.9, "HSE06": 4.7, "DD-PBE0": 4.7, "HISS": 5.2, "HSE06, relaxed": 4.8}, "range_in_decades": 0.5, "H's_rate_over_D's": 1.0}, "250 °C": {"prefactor_THz": 35.0, "log10_of_the_rate_per_second": {"r²SCAN": 7.1, "HSE06": 6.9, "DD-PBE0": 6.9, "HISS": 7.3, "HSE06, relaxed": 7.0}, "range_in_decades": 0.3, "H's_rate_over_D's": 1.0}, "400 °C": {"prefactor_THz": 37.0, "log10_of_the_rate_per_second": {"r²SCAN": 8.2, "HSE06": 8.2, "DD-PBE0": 8.2, "HISS": 8.4, "HSE06, relaxed": 8.2}, "range_in_decades": 0.3, "H's_rate_over_D's": 1.1}}, "notes": ["Its rates, and H's over D's (in r²SCAN), count the other saddle given too, while the barrier and the prefactor beside them are those of r²SCAN's highest alone. A height over it is from single points at both saddles, as the search left them, with spin tested only at a narrow gap. Relaxed HSE06 takes HSE06's."]}, {"hop": "the proton moves to another O", "saddles_on_the_way": 1, "H_moves_Å": [1.08], "film's_change": {"furthest_move": "O by 0.89 Å", "move_over_0.5_Å": "2 O", "bonds_broken": "2 In–O", "bonds_made": "1 In–O"}, "saddle": {"its_unstable_mode_moves_most": "H", "hydrogen": [{"nearest_O_Å": 1.226, "next_O_Å": 1.26, "between_those_O_Å": 2.47, "nearest_O's_metals": "In at 2.11 Å (5 O), In at 2.20 Å (6 O), In at 2.37 Å (6 O)", "Bader_charge_e": 0.61}], "atoms_within_3.5_Å_of_the_moving_H_xyz": "H 0.00 0.00 0.00; O -1.13 -0.06 0.48; O 1.07 0.31 -0.58; In 0.13 2.31 -0.69; O -0.85 0.94 -2.18; Zn 2.68 -0.27 0.36; O 0.06 2.40 1.36; In 0.98 -0.55 -2.53; In -2.09 -1.94 0.59; In -1.69 1.37 2.05; In -2.66 0.71 -1.16; O 2.00 -1.99 1.02; O 1.30 -2.51 -1.49", "imaginary_wavenumber_cm⁻¹": 1048}, "end": {"hydrogen_is": "a hydroxyl", "hydrogen": [{"nearest_O_Å": 0.98, "next_O_Å": 2.11, "between_those_O_Å": 3.01, "nearest_O's_metals": "Zn at 2.01 Å (4 O), In at 2.19 Å (6 O), In at 2.30 Å (5 O)", "Bader_charge_e": 0.59}]}, "end_over_the_start_eV": {"r²SCAN": 0.38, "HSE06": 0.43, "DD-PBE0": 0.44, "HISS": 0.5, "HSE06, relaxed": 0.44}, "barrier_eV": {"r²SCAN": 0.7, "HSE06": 0.8, "DD-PBE0": 0.84, "HISS": 0.99, "HSE06, relaxed": 0.81}, "barrier's_range_across_methods": {"eV": 0.29, "percent_of_their_mean": 35}, "zero-point_change_eV": -0.15, "rates": {"100 °C": {"prefactor_THz": 570.0, "log10_of_the_rate_per_second": {"r²SCAN": 5.3, "HSE06": 4.0, "DD-PBE0": 3.4, "HISS": 1.4, "HSE06, relaxed": 3.8}, "range_in_decades": 3.9, "H's_rate_over_D's": 5.2}, "250 °C": {"prefactor_THz": 120.0, "log10_of_the_rate_per_second": {"r²SCAN": 7.4, "HSE06": 6.4, "DD-PBE0": 6.0, "HISS": 4.6, "HSE06, relaxed": 6.3}, "range_in_decades": 2.8, "H's_rate_over_D's": 3.2}, "400 °C": {"prefactor_THz": 58.0, "log10_of_the_rate_per_second": {"r²SCAN": 8.5, "HSE06": 7.8, "DD-PBE0": 7.5, "HISS": 6.4, "HSE06, relaxed": 7.7}, "range_in_decades": 2.2, "H's_rate_over_D's": 2.5}}}, {"hop": "the proton moves to another O", "saddles_on_the_way": 1, "H_moves_Å": [3.26], "film's_change": {"furthest_move": "O by 0.79 Å", "move_over_0.5_Å": "4 O", "bonds_broken": "2 In–O", "bonds_made": "1 In–O"}, "saddle": {"its_unstable_mode_moves_most": "H", "hydrogen": [{"nearest_O_Å": 1.193, "next_O_Å": 1.27, "between_those_O_Å": 2.42, "nearest_O's_metals": "In at 2.24 Å (5 O), In at 2.27 Å (7 O), In at 2.36 Å (6 O), In at 2.47 Å (6 O)", "Bader_charge_e": 0.59}], "atoms_within_3.5_Å_of_the_moving_H_xyz": "H 0.00 0.00 0.00; O 0.06 0.45 -1.10; O -0.42 -0.24 1.17; In -2.10 0.45 -0.40; In 1.05 2.10 0.06; O -2.12 -1.61 -0.54; In 1.91 -0.78 -1.88; In -1.19 -2.17 1.30; O 2.70 0.66 -0.51; O -1.00 2.75 0.10; O 0.96 2.11 2.07; In -0.82 1.17 2.77; O 1.92 -2.54 -0.65; O -2.80 1.32 1.49", "imaginary_wavenumber_cm⁻¹": 1011}, "end": {"hydrogen_is": "a hydroxyl", "hydrogen": [{"nearest_O_Å": 1.007, "next_O_Å": 1.62, "between_those_O_Å": 2.6, "nearest_O's_metals": "In at 2.18 Å (6 O), In at 2.19 Å (6 O), In at 2.26 Å (5 O)", "Bader_charge_e": 0.62}]}, "end_over_the_start_eV": {"r²SCAN": -0.12, "HSE06": -0.13, "DD-PBE0": -0.14, "HISS": -0.15, "HSE06, relaxed": -0.12}, "barrier_eV": {"r²SCAN": 0.73, "HSE06": 0.77, "DD-PBE0": 0.8, "HISS": 0.87, "HSE06, relaxed": 0.77}, "barrier's_range_across_methods": {"eV": 0.14, "percent_of_their_mean": 17}, "zero-point_change_eV": -0.13, "rates": {"100 °C": {"prefactor_THz": 490.0, "log10_of_the_rate_per_second": {"r²SCAN": 4.8, "HSE06": 4.2, "DD-PBE0": 3.9, "HISS": 2.9, "HSE06, relaxed": 4.2}, "range_in_decades": 1.9, "H's_rate_over_D's": 5.2}, "250 °C": {"prefactor_THz": 120.0, "log10_of_the_rate_per_second": {"r²SCAN": 7.0, "HSE06": 6.6, "DD-PBE0": 6.4, "HISS": 5.7, "HSE06, relaxed": 6.6}, "range_in_decades": 1.3, "H's_rate_over_D's": 3.2}, "400 °C": {"prefactor_THz": 62.0, "log10_of_the_rate_per_second": {"r²SCAN": 8.3, "HSE06": 8.0, "DD-PBE0": 7.8, "HISS": 7.3, "HSE06, relaxed": 8.0}, "range_in_decades": 1.0, "H's_rate_over_D's": 2.5}}}]}, {"charge": "−1", "start": {"hydrogen_is": "H on metal", "hydrogen": [{"nearest_O_Å": 2.623, "its_metals": "In at 1.86 Å (4 O), In at 2.19 Å (4 O)", "Bader_charge_e": -0.42}]}, "search": "43 relaxations at neighbouring places, 16 NEBs and 23 saddles", "ionising": "It can give electrons to the conduction band, as it becomes a hydroxyl. In r²SCAN the lowest such way found has its top 2.25 eV over the start. That is only an upper bound, and has no rate, since the band lies well over its true edge at this k-point.", "hops": [{"hop": "H moves among the metals", "saddles_on_the_way": 3, "H_moves_Å": [3.43], "film's_change": {"furthest_move": "O by 1.96 Å", "move_over_0.5_Å": "18 O, 5 Zn and 2 In", "bonds_broken": "5 In–O and 6 Zn–O", "bonds_made": "8 In–O and 8 Zn–O"}, "saddle": {"its_unstable_mode_moves_most": "O", "hydrogen": [{"nearest_O_Å": 2.108, "its_metals": "Zn at 1.61 Å (5 O), In at 1.84 Å (5 O)", "Bader_charge_e": -0.39}], "moving_O's_metals": "Si at 1.62 Å (4 O), In at 2.21 Å (6 O), In at 2.46 Å (6 O), In at 2.62 Å (5 O)", "atoms_within_3.5_Å_of_the_moving_O_xyz": "O 0.00 0.00 0.00; Si 0.59 -0.60 1.39; In -0.24 1.85 -1.19; In -2.25 -0.71 -0.71; O -0.26 -1.96 1.64; O 0.68 0.62 2.45; In 2.45 -0.41 -0.83; O -1.49 0.56 -2.15; O 2.09 -1.20 1.19; O 1.47 0.87 -2.21; Zn 1.64 2.17 1.58; O 0.68 3.19 0.19; O 3.03 1.35 0.34; O -2.90 -1.25 1.17", "imaginary_wavenumber_cm⁻¹": 66}, "end": {"hydrogen_is": "H on metal", "hydrogen": [{"nearest_O_Å": 2.44, "its_metals": "Zn at 1.58 Å (3 O), Zn at 1.65 Å (3 O)", "Bader_charge_e": -0.4}]}, "end_over_the_start_eV": {"r²SCAN": 1.37, "HSE06": 1.47, "DD-PBE0": 1.49, "HISS": 1.65, "HSE06, relaxed": 1.48}, "barrier_eV": {"r²SCAN": 1.89, "HSE06": 1.97, "DD-PBE0": 2.02, "HISS": 2.25, "HSE06, relaxed": 2.01}, "barrier's_range_across_methods": {"eV": 0.35, "percent_of_their_mean": 17}, "zero-point_change_eV": -0.02, "other_saddles_that_slow_it": [{"over_r²SCAN's_highest_eV": {"r²SCAN": -0.02, "HSE06": 0.03, "DD-PBE0": 0.02, "HISS": 0.04}, "imaginary_wavenumber_cm⁻¹": 295, "zero-point_change_eV": -0.07, "prefactor_THz": {"100 °C": 13.0, "250 °C": 9.6, "400 °C": 8.5}}], "rates": {"100 °C": {"prefactor_THz": 8.4, "log10_of_the_rate_per_second": {"r²SCAN": -12.8, "HSE06": -14.1, "DD-PBE0": -14.6, "HISS": -17.9, "HSE06, relaxed": -14.6}, "range_in_decades": 5.2, "H's_rate_over_D's": 0.8}, "250 °C": {"prefactor_THz": 9.3, "log10_of_the_rate_per_second": {"r²SCAN": -5.5, "HSE06": -6.5, "DD-PBE0": -6.8, "HISS": -9.2, "HSE06, relaxed": -6.8}, "range_in_decades": 3.7, "H's_rate_over_D's": 0.9}, "400 °C": {"prefactor_THz": 10.0, "log10_of_the_rate_per_second": {"r²SCAN": -1.4, "HSE06": -2.2, "DD-PBE0": -2.5, "HISS": -4.3, "HSE06, relaxed": -2.5}, "range_in_decades": 2.9, "H's_rate_over_D's": 1.0}}, "notes": ["Its rates, and H's over D's (in r²SCAN), count the other saddle given too, while the barrier and the prefactor beside them are those of r²SCAN's highest alone. A height over it is from single points at both saddles, as the search left them, with spin tested only at a narrow gap. Relaxed HSE06 takes HSE06's."]}]}], "note_on_the_runs": "A run of rough relaxations has up to four, with the time of all and the steps of the longest.", "run_times": ["rough r²SCAN relaxations of a search, in our DFT code, 15 runs (146 atoms): 231 to 963 s each on 4 vCPUs (AMD EPYC, Intel Xeon).", "rough r²SCAN bands, with their saddles and descents, in our DFT code, 47 runs (146 atoms): 102 to 3,501 s each on 4 vCPUs (AMD EPYC, Intel Xeon).", "r²SCAN saddle search and single point, in our DFT code, 5 runs (146 atoms): 127 to 248 s each on 8 vCPUs (AMD EPYC, Intel Xeon).", "single points in HSE06, DD-PBE0, HISS, with the search for lower states, in our DFT code, 2 runs (146 atoms): 572 to 576 s each on 16 vCPUs (AMD EPYC).", "HSE06 saddle search and single point, in our DFT code, 4 runs (146 atoms): 27 to 36 s each on one H100.", "r²SCAN relaxation and single point, in our DFT code, 4 runs (146 atoms): 110 to 173 s each on 8 vCPUs (AMD EPYC, Intel Xeon).", "HSE06 relaxation and single point, in our DFT code, 2 runs (146 atoms): 323 to 342 s each on 16 vCPUs (AMD EPYC).", "the whole cell's rough r²SCAN force constants, by finite differences, in our DFT code, 3 runs (146 atoms): 1,908 to 2,305 s each on 16 vCPUs (AMD EPYC).", "single points in HSE06, DD-PBE0, HISS, with the search for lower states, in our DFT code, 6 runs (146 atoms): 34 to 57 s each on one H100.", "HSE06 relaxation and single point, in our DFT code, 2 runs (146 atoms): 26 to 28 s each on one H100.", "the whole cell's rough r²SCAN force constants, by finite differences, in our DFT code, 5 runs (146 atoms): 120 to 156 s each on one H100.", "single points in r²SCAN, HSE06, DD-PBE0, HISS, with the search for lower states, in our DFT code, 4 runs (146 atoms): 37 to 90 s each on one H100."]}